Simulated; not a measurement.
{"title": "Selective deposition: binding and first reactions of triazole [1,2,4-triazole] on bare Ru(0001)", "notation": "A star marks what is bound to the surface.", "series": [{"series": "Selective deposition: triazole [1,2,4-triazole] on each surface", "what_changes": "the surface"}, {"series": "Selective deposition: each inhibitor on bare Ru(0001)", "what_changes": "the inhibitor"}], "method": {"slab": "The slab was cut from the bulk crystal, with 4 atomic layers. The lowest 2 are held at the bulk's places. For this record DFT relaxed all but the 32 held atoms of the slab's 64 (Ru₆₄), in a periodic cell of 10.79 by 10.79 Å at 120° (1.01 nm²) that is 25 Å high.", "dft": "Plane-wave PAW DFT, with a cutoff of 510 eV (around which the plane waves fade out), a 3×3 mesh of k-points shifted from Γ by 0.5 and 0.5 of a step, Gaussian smearing of 0.2 eV and a dipole correction. Each gas is one molecule in a box, at the same cutoff. Structures were converged on r²SCAN+rVV10's own forces, to 0.03 eV/Å unless a doubt says otherwise, by our optimiser, in which a learned potential only chooses the next point. Each energy is then a single point with a search for lower electronic states, magnetic ones included. The values in optB88-vdW, rev-vdW-DF2 and RPBE are such single points on r²SCAN+rVV10's structures, and not those methods' own minima or saddles. RPBE has no dispersion term, so can put a state that dispersion binds, as it does a large adsorbed molecule, far too high.", "search_for_poses": "Poses of the whole molecule were proposed by the learned potential PET-MAD-S 1.6.0 and another learned potential, from 240 starts and by brief heating. DFT relaxed 6 of the lowest. The bound state is the lowest that stayed whole, of those and of the reactions' own starts, and a lower one may exist.", "search_for_reactions": "The sorts of reaction were chosen by rule, from the molecule's groups and the face's sites. Each was searched with the potential PET-MAD (PET-MAD-S 1.6, learned from r²SCAN without spin), with D3(BJ) added, from many docked starts at a few sites of each kind and from the lowest poses, by climbing from half-made bonds and by driving them. DFT followed the likeliest paths of the likeliest sorts, going by their tops and by how firmly their products are held. A product is its own path's, and a lower one may lie at another site. A saddle has a negative curvature in DFT, and was followed down on both sides. No barrier was searched for between the gas, the bound state and a path's own start. A lower path, or another reaction altogether, may exist.", "warnings": "The optimiser's points go through the program's interface for dynamics, which can warn of a trajectory's energy whenever the search jumps to an unrelated structure. A real change of electronic state at a given structure shows against its single point, and is then listed as a doubt.", "states": "All of these are r²SCAN+rVV10's, unless a key names another method. An atom's number is its place in the cell, and a bonded neighbour is any atom within about 1.3 times the sum of the covalent radii, which at a saddle can be a mere contact. Energies count from the surface before the step, with any arriving gas far away. An imaginary wavenumber is from DFT's curvature along a direction that the optimiser's model gave, so its size is a lower limit. Where a molecule has no bound empty level, its LUMO is a state of its box. A d band's centre is taken from 10 eV below the Fermi level to 5 eV above. The dipole is the whole cell's, and is positive where its positive end is on top. Lists of vibrations hold the other atoms still, and so can give a smaller imaginary one. Positions are those of the molecule and the atoms that hold it, with the vacuum along +z."}, "known_errors": ["This method's transition states missed our check against measurements: r²SCAN+rVV10 put 18 of 19, mostly of small molecules on silicon and metals, lower against the gas than experiments do, and was off by 0.38 eV on average (76% of their mean size, or 3.7 decades in a rate at 250 °C), and rev-vdW-DF2 by 0.30 eV (59%). A second check judged r²SCAN+rVV10's mean errors by pass marks that we fixed beforehand. Its measurements are mostly of small molecules, and its desorptions mostly of weakly bound ones, near 200 K. The 55 free-energy barriers to desorption from metals were 22% off, mostly too high, which passes, but is no better than guessing one value for all (rev-vdW-DF2 was 30% off, mostly too low, and misses). Without Au and Ag r²SCAN+rVV10's error is 32%, which would miss. The 31 on bare oxides and graphite were 18% off, which passes (rev-vdW-DF2 was 29% off, and misses). The 20 prefactors of desorption were 1.5 decades off, mostly too high, which only just passes, but is no better than guessing one value for all. The 16 free-energy barriers to a first reaction on metals were 26% off, mostly too low, which misses (rev-vdW-DF2 was 26% off, mostly too low, and misses). The 14 free-energy barriers to a layer's decomposition on metals were 51% off, mostly too high, which misses, and is no better than guessing one value for all (rev-vdW-DF2 was 50% off, and misses). The worst was four times too high, in a perfect layer that left its fragments no free site, and 3 more layers gave no value. The 10 chances that a precursor reacts at a collision were 4.2 decades off, too high in 8, which misses, and is no better than guessing one value for all (rev-vdW-DF2 was 4.0 decades off, too high in 8, and misses). About half of those references are our estimates from the dose that saturates a face, whereas the calculation is for its best site. The 12 chances that H₂ or CH₄ reacts at a collision with a metal were 1.6 decades off, too high in 12, which passes (rev-vdW-DF2 was 1.0 decades off, too high in 10, and passes). The 43 full layers' densities were 27% off, which misses. On metals the outcome was right for 42 of 43 molecules that react on heating, and 18 of 27 that leave whole, which misses. Another 5 of its slowest cases hadn't ended. No rate was checked for a precursor of Mo, Ru or Hf, on a native oxide, or for any precursor on a layer.", "In r²SCAN+rVV10, 39 bound states moved by 0.02 eV on average (1% of the binding), and by 0.2 eV at most. The tops of 34 fastest reactions moved by 0.11 eV (11% of the barrier): four were lower by 0.1 to 0.5 eV, and three were higher, the worst by 0.8 and 1.2 eV. Once a slower reaction's top fell by 0.5 eV, which made it the fastest. Both searches share their potentials and their rules for sites, so they can miss the same path.", "Outside the rates, energies are electronic ones, extrapolated to no smearing, with no zero-point, thermal or entropy terms and no spin–orbit coupling. They hold for this slab and coverage, and the slab's size wasn't varied for this case.", "The face is one ideal slab, without steps, defects or impurities other than any that its description names, and it carries one such molecule in each cell.", "These are calculated steps on ideal slabs, and no forecast of whether or where a film grows, even where the methods agree. A rule that we built on such steps called 22 of 50 published cases of selective deposition rightly (44%), where always saying “no selectivity” gets 25."], "binding": {"value": {"quantity": "adsorption energy, which is negative where it binds. With its sign turned it's the barrier to desorption, if none lies in the way of adsorption", "eV": {"r²SCAN+rVV10": -1.63, "optB88-vdW": -1.17, "rev-vdW-DF2": -1.29, "RPBE": 0.17}, "agreement": "The slab's 3 methods with dispersion agree on the sign, and span 0.46 eV, or 28% of r²SCAN+rVV10's value. RPBE, without dispersion, has the opposite sign to r²SCAN+rVV10."}, "relaxed_poses_above_the_lowest_in_r²SCAN+rVV10_eV": "0.00, 0.12, 0.12, 0.15, 0.36, 0.38. These are the relaxations' own energies, before any search for a lower magnetic state.", "held_by": "3 bonds between its N and the face's Ru and 2 bonds between its C and the face's Ru", "shortest_distances_Å": {"its N to the face's Ru": 2.12, "its C to the face's Ru": 2.28}, "its_most_stretched_bond": "N–N, by 8%", "states": {"the surface alone": {"bonded_neighbours_Å": {"Ru53": "9 Ru at 2.57 to 2.70", "Ru54": "9 Ru at 2.57 to 2.70"}, "bader_charges_e": {"Ru53": -0.06, "Ru54": -0.06}, "work_function_eV": 5.15, "d_band_centres_from_the_fermi_level_eV": {"Ru53": -1.65, "Ru54": -1.65}, "dipole_e_Å": 0.02}, "the free molecule": {"bonded_neighbours_Å": {"N66": "C67 1.32, C65 1.36", "N68": "H72 1.01, C67 1.34, N69 1.35"}, "bader_charges_e": {"N66": -1.18, "N68": -0.85}, "homo_lumo_gap_eV": {"r²SCAN+rVV10": 6.06}}, "the bound molecule": {"bonded_neighbours_Å": {"Ru53": "N66 2.13, C67 2.28, 9 Ru at 2.61 to 2.79", "Ru54": "N68 2.12, 9 Ru at 2.56 to 2.79", "N66": "C65 1.37, C67 1.38, Ru53 2.13", "N68": "H72 1.02, C67 1.45, N69 1.45, Ru54 2.12"}, "bader_charges_e": {"Ru53": 0.16, "Ru54": 0.14, "N66": -1.07, "N68": -0.77, "sum over the atoms from the gas": -0.53}, "work_function_eV": 4.3, "dipole_e_Å": 0.48}}, "vibrations": {"method": "r²SCAN+rVV10, harmonic, with imaginary wavenumbers written as negative", "moving_atoms": "C2H3N3", "zero_point_energy_less_the_reactants_eV": -0.04, "wavenumbers_per_cm": [3462, 3158, 3109, 1372, 1298, 1266, 1206, 1146, 1064, 980, 947, 868, 833, 824, 781, 760, 581, 537, 364, 319, 264, 156, 104, 95]}, "positions_Å": "Ru49 1.31 0.81 12.37; Ru53 4.10 0.76 12.38; Ru54 2.65 3.14 12.31; C65 2.62 0.30 14.47; N66 3.95 0.64 14.50; C67 3.95 2.01 14.28; N68 2.59 2.50 14.34; N69 1.73 1.33 14.45; H70 2.30 -0.69 14.76; H71 4.72 2.63 14.73; H72 2.36 3.18 15.06"}, "reactions": [{"sort": "scission of one of its C–H bonds", "equation": "triazole → C₂H₂N₃* + H*, by C–H scission", "reacting_bonds": {"where_the_path's_search_began": "at a C bonded to one H and two N, over one Ru atom", "bonds_to_break": ["C67–H71"], "pairs_that_the_search_drew_together": ["H71–Ru55", "C67–Ru55"]}, "outcome": "One saddle was found on the path. The product has a lower form, which a learned potential found and DFT relaxed, and the way to it wasn't calculated. The reaction energy is that form's.", "values": [{"quantity": "barrier, from the bound molecule to the highest saddle", "eV": {"r²SCAN+rVV10": 0.38, "optB88-vdW": 0.15, "rev-vdW-DF2": 0.25, "RPBE": -0.18}, "agreement": "The slab's 3 methods with dispersion span 0.23 eV, or 61% of r²SCAN+rVV10's value. RPBE, without dispersion, has the opposite sign to r²SCAN+rVV10."}, {"quantity": "energy of the highest saddle, from the reactants apart", "eV": {"r²SCAN+rVV10": -1.24, "optB88-vdW": -1.02, "rev-vdW-DF2": -1.04, "RPBE": -0.01}, "agreement": "The slab's 3 methods with dispersion agree on the sign, and span 0.22 eV, or 18% of r²SCAN+rVV10's value."}, {"quantity": "reaction energy with all the products on the surface, from the reactants apart", "eV": {"r²SCAN+rVV10": -2.35, "optB88-vdW": -1.95, "rev-vdW-DF2": -2.05, "RPBE": -0.9}, "agreement": "The slab's 3 methods with dispersion agree on the sign, and span 0.40 eV, or 17% of r²SCAN+rVV10's value. RPBE, without dispersion, has the same sign as r²SCAN+rVV10."}], "notes": ["In the potential, 2 of the 44 paths that were found reached the product with no saddle."], "states": [{"state": "the path's start", "is": "a minimum", "energy_eV": -1.46, "lengths_Å": {"C67–H71": 1.08, "H71–Ru55": 3.03, "C67–Ru55": 3.55}, "bonded_neighbours_Å": {"Ru55": "9 Ru at 2.55 to 2.73", "C67": "H71 1.08, N66 1.33, N68 1.33", "H71": "C67 1.08"}, "bader_charges_e": {"Ru55": -0.08, "C67": 1.09, "H71": 0.13, "sum over the atoms from the gas": 0.07}, "work_function_eV": 3.95, "dipole_e_Å": 0.69, "other_bonds_since_the_reactants": "Ru60–N66 formed"}, {"state": "the saddle", "is": "a saddle", "energy_eV": -1.24, "lengths_Å": {"C67–H71": 1.13, "H71–Ru55": 2.01, "C67–Ru55": 2.39}, "imaginary_wavenumber_per_cm": 90, "bonded_neighbours_Å": {"Ru55": "H71 2.01, C67 2.39, 9 Ru at 2.61 to 2.75", "C67": "H71 1.13, N68 1.34, N66 1.35, Ru55 2.39", "H71": "C67 1.13, Ru55 2.01"}, "bader_charges_e": {"Ru55": -0.04, "C67": 0.91, "H71": 0.11, "sum over the atoms from the gas": -0.03}, "work_function_eV": 4.3, "dipole_e_Å": 0.49, "other_bonds_since_the_reactants": "Ru60–N66 formed"}, {"state": "the path's end", "is": "a minimum", "energy_eV": -2.25, "lengths_Å": {"C67–H71": 2.66, "H71–Ru55": 1.87, "C67–Ru55": 2.07}, "bonded_neighbours_Å": {"Ru55": "H71 1.87, C67 2.07, 9 Ru at 2.62 to 2.81", "C67": "N68 1.36, N66 1.37, Ru55 2.07, Ru56 2.39", "H71": "Ru55 1.87, Ru54 1.88, Ru59 1.92"}, "bader_charges_e": {"Ru55": 0.18, "C67": 0.71, "H71": -0.28, "sum over the atoms from the gas": -0.66}, "work_function_eV": 4.74, "dipole_e_Å": 0.24, "other_bonds_since_the_reactants": "Ru54–H71, Ru56–C67, Ru59–H71 and Ru60–N66 formed"}, {"state": "the settled product", "bonded_neighbours_Å": {"Ru55": "C67 2.02, 9 Ru at 2.60 to 2.77", "C67": "N68 1.35, N66 1.38, Ru55 2.02, Ru60 2.54", "H71": "Ru54 1.89, Ru53 1.89, Ru58 1.91"}, "bader_charges_e": {"Ru55": 0.1, "C67": 0.74, "H71": -0.29}, "work_function_eV": 4.71, "dipole_e_Å": 0.25}], "vibrations_at_its_top": {"method": "r²SCAN+rVV10, harmonic, with imaginary wavenumbers written as negative", "moving_atoms": "C2H3N3", "zero_point_energy_less_the_reactants_eV": -0.03, "wavenumbers_per_cm": [3623, 3253, 2579, 1502, 1428, 1346, 1290, 1218, 1149, 1141, 1046, 984, 959, 876, 826, 679, 640, 566, 208, 178, 134, 59, 42, -76]}, "positions_Å": {"the saddle": "Ru55 1.33 5.44 12.35; Ru60 2.70 7.80 12.36; C65 1.61 8.21 15.37; N66 2.14 7.43 14.38; C67 1.59 6.21 14.60; N68 0.83 6.30 15.70; N69 0.82 7.56 16.20; H70 1.82 9.26 15.46; H71 2.02 5.24 14.23; H72 0.26 5.59 16.12", "the settled product": "Ru53 -1.35 10.11 12.33; Ru54 2.68 3.10 12.31; Ru55 1.30 5.44 12.34; Ru58 5.41 3.12 12.32; Ru59 4.07 5.49 12.33; Ru60 2.71 7.78 12.33; C65 3.65 6.79 15.40; N66 3.34 6.37 14.13; C67 1.98 6.14 14.12; N68 1.58 6.43 15.37; N69 2.60 6.83 16.18; H70 4.64 7.04 15.72; H71 4.04 2.34 13.39; H72 0.64 6.39 15.73"}}, {"sort": "scission of its N–N bond", "equation": "triazole → C₂H₃N₃*, with its ring open", "reacting_bonds": {"where_the_path's_search_began": "over one Ru atom", "bonds_to_break": ["N68–N69"], "pairs_that_the_search_drew_together": ["N68–Ru49", "N69–Ru49"]}, "outcome": "One saddle was found on the path. The product has a lower form, which a learned potential found and DFT relaxed, and the way to it wasn't calculated. The reaction energy is that form's.", "values": [{"quantity": "barrier, from the bound molecule to the highest saddle", "eV": {"r²SCAN+rVV10": 0.56, "optB88-vdW": 0.43, "rev-vdW-DF2": 0.47, "RPBE": 0.48}, "agreement": "The slab's 3 methods with dispersion span 0.13 eV, or 23% of r²SCAN+rVV10's value."}, {"quantity": "energy of the highest saddle, from the reactants apart", "eV": {"r²SCAN+rVV10": -1.07, "optB88-vdW": -0.73, "rev-vdW-DF2": -0.82, "RPBE": 0.66}, "agreement": "The slab's 3 methods with dispersion agree on the sign, and span 0.34 eV, or 32% of r²SCAN+rVV10's value. RPBE, without dispersion, has the opposite sign to r²SCAN+rVV10."}, {"quantity": "reaction energy with all the products on the surface, from the reactants apart", "eV": {"r²SCAN+rVV10": -3.34, "optB88-vdW": -3.0, "rev-vdW-DF2": -3.02, "RPBE": -1.58}, "agreement": "The slab's 3 methods with dispersion agree on the sign, and span 0.34 eV, or 10% of r²SCAN+rVV10's value. RPBE, without dispersion, has the same sign as r²SCAN+rVV10."}], "states": [{"state": "the saddle", "is": "a saddle", "energy_eV": -1.07, "lengths_Å": {"N68–N69": 1.98, "N68–Ru49": 3.01, "N69–Ru49": 1.97}, "imaginary_wavenumber_per_cm": 397, "bonded_neighbours_Å": {"Ru49": "N69 1.97, C65 2.43, 9 Ru at 2.62 to 2.79", "N68": "H72 1.02, C67 1.39, Ru54 2.01", "N69": "C65 1.36, Ru49 1.97"}, "bader_charges_e": {"Ru49": 0.23, "N68": -0.98, "N69": -0.8, "sum over the atoms from the gas": -0.74}, "work_function_eV": 4.46, "dipole_e_Å": 0.39, "other_bonds_since_the_reactants": "Ru49–C65, Ru53–C65, Ru53–N66, Ru53–C67 and Ru54–N68 formed"}, {"state": "the settled product", "bonded_neighbours_Å": {"Ru49": "N66 2.06, 9 Ru at 2.56 to 2.75", "N68": "H72 1.01, C67 1.32, Ru54 2.12", "N69": "C65 1.35, Ru64 2.00, Ru52 2.12, Ru63 2.36"}, "bader_charges_e": {"Ru49": 0.2, "N68": -1.23, "N69": -1.14}, "work_function_eV": 4.11, "dipole_e_Å": 0.58}]}, {"sort": "scission of its N–H bond", "equation": "triazole → C₂H₂N₃* + H*, by N–H scission", "reacting_bonds": {"where_the_path's_search_began": "with the molecule's H brought to a Ru atom bonded to nine Ru, and its N to a Ru atom bonded to nine Ru", "bonds_to_break": ["N68–H72"], "pairs_that_the_search_drew_together": ["H72–Ru51", "N69–Ru56"]}, "outcome": "One saddle was found on the path.", "values": [{"quantity": "barrier, from the bound molecule to the highest saddle", "eV": {"r²SCAN+rVV10": 0.65, "optB88-vdW": 0.42, "rev-vdW-DF2": 0.5, "RPBE": 0.06}, "agreement": "The slab's 3 methods with dispersion span 0.23 eV, or 35% of r²SCAN+rVV10's value."}, {"quantity": "energy of the highest saddle, from the reactants apart", "eV": {"r²SCAN+rVV10": -0.97, "optB88-vdW": -0.75, "rev-vdW-DF2": -0.79, "RPBE": 0.23}, "agreement": "The slab's 3 methods with dispersion agree on the sign, and span 0.22 eV, or 23% of r²SCAN+rVV10's value. RPBE, without dispersion, has the opposite sign to r²SCAN+rVV10."}, {"quantity": "reaction energy with all the products on the surface, from the reactants apart", "eV": {"r²SCAN+rVV10": -2.45, "optB88-vdW": -2.15, "rev-vdW-DF2": -2.17, "RPBE": -1.14}, "agreement": "The slab's 3 methods with dispersion agree on the sign, and span 0.30 eV, or 12% of r²SCAN+rVV10's value. RPBE, without dispersion, has the same sign as r²SCAN+rVV10."}], "states": [{"state": "the saddle", "is": "a saddle", "energy_eV": -0.97, "lengths_Å": {"N68–H72": 1.27, "H72–Ru51": 1.92, "N69–Ru56": 2.11}, "imaginary_wavenumber_per_cm": 1043, "bonded_neighbours_Å": {"Ru51": "H72 1.92, N68 2.25, 9 Ru at 2.59 to 2.76", "Ru56": "N69 2.11, 9 Ru at 2.61 to 2.77", "N68": "H72 1.27, C67 1.35, N69 1.38, Ru51 2.25", "N69": "C65 1.33, N68 1.38, Ru56 2.11", "H72": "N68 1.27, Ru51 1.92"}, "bader_charges_e": {"Ru51": 0.07, "Ru56": 0.15, "N68": -0.83, "N69": -0.82, "H72": 0.21, "sum over the atoms from the gas": -0.23}, "work_function_eV": 4.85, "dipole_e_Å": 0.18}, {"state": "the path's end", "is": "a minimum", "energy_eV": -2.45, "lengths_Å": {"N68–H72": 3.9, "H72–Ru51": 1.91, "N69–Ru56": 2.08}, "bonded_neighbours_Å": {"Ru51": "H72 1.91, 9 Ru at 2.54 to 2.75", "Ru56": "N69 2.08, 9 Ru at 2.61 to 2.75", "N68": "C67 1.33, N69 1.37, Ru52 2.08", "N69": "C65 1.33, N68 1.37, Ru56 2.08", "H72": "Ru50 1.88, Ru55 1.90, Ru51 1.91"}, "bader_charges_e": {"Ru51": 0.07, "Ru56": 0.18, "N68": -0.83, "N69": -0.83, "H72": -0.29, "sum over the atoms from the gas": -0.8}, "work_function_eV": 5.23, "dipole_e_Å": -0.04, "other_bonds_since_the_reactants": "Ru50–H72, Ru52–N68 and Ru55–H72 formed"}]}], "rates": {"about": "Rates are by transition-state theory, from each named method's energies on r²SCAN+rVV10's structures, with a value for each temperature. The spread is the range of the methods' logarithms. rev-vdW-DF2 and optB88-vdW are close kin, so their agreement shows little. Gases are ideal, with their translation, rigid rotation, symmetry number and spin. Calculated vibrations are r²SCAN+rVV10's harmonic ones, of the whole molecule and of the surface's light atoms that it engages. A small imaginary one counts as real, and any under 50 cm⁻¹ is raised to that. Estimated vibrations come from a rule of ours, which turns a gas's rigid motions into soft vibrations and is fitted to calculated ones, so their prefactors are only typical ones. On 919 calculated states, most of them outside that fit, it misses the free energy's thermal part by 12% on average (about 13-fold in a rate at 280 °C), and by far more with bulky ligands, so it's shifted to match a like calculated state where there is one. Every site is taken to cover 0.2 nm², to match the calculated one, to ignore its neighbours and to trap each molecule that strikes it while it's empty. Desorption follows from that by detailed balance. “At once” marks a constant over kT/h, about 10¹³ s⁻¹, where this theory fails and no spread is given. A reaction's rate is how fast an unreacted site is converted for good, if that were its only reaction. A product can fall back until its by-product leaves, or until a further step uses it up, which is assumed to take a second. Only the time that a site spends unreacted is counted, so a rate can exceed that step's. An H atom that splits off an arriving molecule on a metal is assumed not to return. The rate includes the wait for a molecule, so it can't exceed the collisions, and methods that all reach that limit may still differ on the barrier. Tunnelling, other conformers and a weakly bound molecule's free gliding are left out, so the spread isn't the whole error. These are single steps on an ideal face, and not rates of growth.", "celsius": [150, 250, 350, 450], "gas_pressure_Pa": 10, "log10_collisions_with_a_site_per_second": [4.5, 4.4, 4.4, 4.4], "the_whole_molecule": {"vibrations": "calculated", "entropy_of_adsorption_J_per_mol_K_at_250_C_and_1_bar": -191, "desorption": {"log10_prefactor_per_second_at_250_C": 18.2, "arrhenius_activation_energy_eV_at_250_C": {"r²SCAN+rVV10": 1.6, "rev-vdW-DF2": 1.27, "optB88-vdW": 1.14}, "log10_rate_constant_per_second": {"r²SCAN+rVV10": [-0.9, 2.8, 5.2, 7.0], "rev-vdW-DF2": [3.0, 6.0, 7.9, 9.3], "optB88-vdW": [4.6, 7.2, 8.9, 10.2], "spread": [5.5, 4.4, 3.7, 3.2]}}, "log10_share_of_sites_taken_if_it_did_not_react": {"r²SCAN+rVV10": [0.0, 0.0, -0.9, -2.6], "rev-vdW-DF2": [0.0, -1.5, -3.5, -4.9], "optB88-vdW": [-0.3, -2.7, -4.5, -5.8], "spread": [0.3, 2.7, 3.6, 3.2]}}, "reactions": [{"equation": "triazole → C₂H₂N₃* + H*, by C–H scission", "note": "By r²SCAN+rVV10 at 450 °C its H could return within a second, so its rate holds only if that H is carried off.", "vibrations": "calculated", "over_its_transition_state_from_the_bound_molecule": {"log10_prefactor_per_second_at_250_C": 13.7, "arrhenius_activation_energy_eV_at_250_C": {"r²SCAN+rVV10": 0.41, "rev-vdW-DF2": 0.28, "optB88-vdW": 0.18}, "log10_rate_constant_per_second": {"r²SCAN+rVV10": [8.8, 9.7, 10.3, 10.8], "rev-vdW-DF2": [10.3, 11.0, 11.4, 11.7], "optB88-vdW": [11.5, 11.9, 12.2, 12.4], "spread": [2.7, 2.2, 1.9, 1.6]}}, "log10_reverse_rate_constant_per_second": {"r²SCAN+rVV10": [-1.6, 1.1, 3.0, 4.4], "rev-vdW-DF2": [-0.5, 2.1, 3.8, 5.0], "optB88-vdW": [0.4, 2.8, 4.4, 5.6], "spread": [2.0, 1.7, 1.4, 1.2]}, "log10_chance_that_a_colliding_molecule_reacts_before_it_leaves": {"r²SCAN+rVV10": [0.0, 0.0, 0.0, 0.0], "rev-vdW-DF2": [0.0, 0.0, 0.0, 0.0], "optB88-vdW": [0.0, 0.0, 0.0, 0.0], "spread": [0.0, 0.0, 0.0, 0.0]}, "log10_rate_per_site_per_second_if_it_were_the_only_reaction": {"r²SCAN+rVV10": [4.5, 4.4, 4.4, 4.4], "rev-vdW-DF2": [4.5, 4.4, 4.4, 4.4], "optB88-vdW": [4.5, 4.4, 4.4, 4.4], "spread": [0.0, 0.0, 0.0, 0.0]}}, {"equation": "triazole → C₂H₃N₃*, with its ring open", "vibrations": "calculated and estimated", "over_its_transition_state_from_the_bound_molecule": {"log10_prefactor_per_second_at_250_C": 13.4, "log10_rate_constant_per_second": {"r²SCAN+rVV10": [7.5, 8.6, 9.4, 10.0], "rev-vdW-DF2": [8.6, 9.5, 10.1, 10.6], "optB88-vdW": [9.0, 9.8, 10.4, 10.8], "spread": [1.5, 1.2, 1.0, 0.8]}}, "log10_rate_per_site_per_second_if_it_were_the_only_reaction": {"r²SCAN+rVV10": [4.5, 4.4, 4.4, 4.4], "rev-vdW-DF2": [4.5, 4.4, 4.4, 4.4], "optB88-vdW": [4.5, 4.4, 4.4, 4.3], "spread": [0.0, 0.0, 0.0, 0.1]}}, {"equation": "triazole → C₂H₂N₃* + H*, by N–H scission", "vibrations": "calculated and estimated", "over_its_transition_state_from_the_bound_molecule": {"log10_prefactor_per_second_at_250_C": 14.1, "log10_rate_constant_per_second": {"r²SCAN+rVV10": [7.5, 8.7, 9.6, 10.2], "rev-vdW-DF2": [9.3, 10.2, 10.8, 11.3], "optB88-vdW": [10.2, 11.0, 11.5, 11.8], "spread": [2.7, 2.3, 1.9, 1.6]}}, "log10_rate_per_site_per_second_if_it_were_the_only_reaction": {"r²SCAN+rVV10": [4.5, 4.4, 4.4, 4.4], "rev-vdW-DF2": [4.5, 4.4, 4.4, 4.4], "optB88-vdW": [4.5, 4.4, 4.4, 4.4], "spread": [0.0, 0.0, 0.0, 0.0]}}]}, "run_times": ["placing of the adsorbate's starts, by geometry alone: 4 s on 4 vCPUs (AMD EPYC).", "relaxations with a learned potential, and not DFT, 2 runs (72 atoms): 1 to 36 s each on one shared H100.", "anneals by molecular dynamics, and relaxations with a learned potential, and not DFT, 4 runs (72 atoms): 25 to 54 s each on one shared H100.", "search for poses with the learned potential PET-MAD-S 1.6.0 and D3 (72 atoms): 1,382 s on 16 vCPUs (AMD EPYC).", "r²SCAN+rVV10 relaxation, with the learned potential PET-MAD choosing the steps, 10 runs (64 to 72 atoms): 82 to 299 s each on 16 vCPUs (AMD EPYC, Intel Xeon).", "r²SCAN+rVV10 single point, with a search for lower electronic states, 14 runs (64 to 72 atoms): 472 to 1,146 s each on 16 vCPUs (AMD EPYC, Intel Xeon).", "r²SCAN+rVV10 relaxation of a molecule in the DFT code, with the learned potential PET-MAD choosing the steps (8 atoms): 30 s on 8 vCPUs (AMD EPYC).", "r²SCAN+rVV10 single point of a molecule in the DFT code, with a search for lower electronic states (8 atoms): 32 s on 8 vCPUs (AMD EPYC).", "search for the step's paths with the learned potential PET-MAD and D3(BJ), 3 runs (72 atoms): 1,193 to 2,991 s each on 16 vCPUs (AMD EPYC, Intel Xeon).", "r²SCAN+rVV10 search for saddles and their ends in the DFT code, with the learned potential PET-MAD choosing the steps, 3 runs (72 atoms): 2,227 to 2,948 s each on 16 vCPUs (AMD EPYC).", "rev-vdW-DF2 single point, with a search for lower electronic states, 4 runs (64 to 72 atoms): 227 to 627 s each on 16 vCPUs (AMD EPYC, Intel Xeon).", "optB88-vdW single point, with a search for lower electronic states, 4 runs (64 to 72 atoms): 218 to 1,522 s each on 16 vCPUs (AMD EPYC, Intel Xeon).", "RPBE single point, with a search for lower electronic states, 4 runs (64 to 72 atoms): 229 to 1,419 s each on 16 vCPUs (AMD EPYC, Intel Xeon).", "rev-vdW-DF2 single point of a molecule in the DFT code, with a search for lower electronic states (8 atoms): 26 s on 8 vCPUs (Intel Xeon).", "optB88-vdW single point of a molecule in the DFT code, with a search for lower electronic states (8 atoms): 39 s on 8 vCPUs (Intel Xeon).", "RPBE single point of a molecule in the DFT code, with a search for lower electronic states (8 atoms): 28 s on 8 vCPUs (Intel Xeon).", "rev-vdW-DF2 single points on 3 structures in the DFT code, with a search for lower electronic states, 3 runs (72 atoms): 698 to 3,002 s each on 16 vCPUs (AMD EPYC, Intel Xeon).", "optB88-vdW single points on 3 structures in the DFT code, with a search for lower electronic states, 3 runs (72 atoms): 679 to 717 s each on 16 vCPUs (AMD EPYC).", "RPBE single points on 3 structures in the DFT code, with a search for lower electronic states, 3 runs (72 atoms): 645 to 1,228 s each on 16 vCPUs (AMD EPYC, Intel Xeon).", "r²SCAN+rVV10 force constants by finite differences in the DFT code, 5 runs (72 atoms): 1,998 to 6,843 s each on 16 vCPUs (AMD EPYC, Intel Xeon).", "r²SCAN+rVV10 force constants by finite differences in the DFT code (8 atoms): 228 s on 8 vCPUs (AMD EPYC)."]}